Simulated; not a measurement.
{"formula": "Pd3SnSb", "space_group": "Cm", "property": "electric field gradients and quadrupole couplings", "method": {"name": "r²SCAN", "program": "our DFT code", "known_error": "In our tests on 74 crystals, 83 quadrupole couplings of various elements lay typically 10% from the measured ones, and within 25% four times in five, though small ones can be far off."}, "notes": ["The gradients are for atoms at rest. Vzz is the tensor's principal value of largest size. A coupling is the size of eQVzz/h, for the isotope's tabulated quadrupole moment Q (Stone, IAEA, INDC(NDS)-0833, 2021). A site's number counts its element's sites in the structure's order.", "Spin–orbit coupling is left out, which can move the gradients at and beside Sn and Sb. In our tests it moved some heavy elements' by next to nothing, and Bi's in Bi₂Se₃ by over half."], "caution": "Some of these results are doubtful; see the notes after them.", "values": {"sites": {"Pd1": {"Vzz_1e21_V_per_m2": -4.54, "asymmetry": 0.13, "isotope": "105Pd", "quadrupole_coupling_size_MHz": 72.5, "highest_NQR_line_MHz": 21.7}, "Pd2": {"Vzz_1e21_V_per_m2": -3.52, "asymmetry": 0.47, "isotope": "105Pd", "quadrupole_coupling_size_MHz": 56.2, "highest_NQR_line_MHz": 16.2}, "Pd3": {"Vzz_1e21_V_per_m2": 2.54, "asymmetry": 0.11, "isotope": "105Pd", "quadrupole_coupling_size_MHz": 40.5, "highest_NQR_line_MHz": 12.1}, "Sn": {"Vzz_1e21_V_per_m2": 29.4, "asymmetry": 0.15}, "Sb": {"Vzz_1e21_V_per_m2": 9.81, "asymmetry": 0.24, "Vzz_axis": "at 64° to its shortest bond (to Pd)", "isotope": "121Sb", "quadrupole_coupling_size_MHz": 129, "highest_NQR_line_MHz": 38.2}}}, "structure": {"cell": {"a": 7.982, "b": 4.318, "c": 5.571, "beta": 95.25}, "sites": [["Pd", "2a", 0, 0, 0], ["Pd", "2a", 0.077, 0, 0.5218], ["Pd", "2a", 0.3658, 0, 0.2545], ["Sn", "2a", 0.6905, 0, 0.2371], ["Sb", "2a", 0.3901, 0, 0.7423]], "relaxed_in": "r²SCAN", "starting_structure": "a calculated one from the Alexandria database"}, "ground_state": {"method": "r²SCAN", "program": "our DFT code", "energy_above_hull_meV_per_atom": 78, "magnetic_order": "none"}, "notes_on_the_results": {"notes": ["By Löwdin's projections, Sb's p orbital along the axis of Vzz holds 1.07 electrons, and the two across it 1.12 each on average. These counts move charge from anions to cations, so they compare only between sites with like neighbours, and to about 0.03 electron. In our tests an imbalance of under 0.2 electron followed the gradient poorly.", "The gradient at Pd1, Pd2 and Pd3 is what is left of large parts that cancel. In our repeats of gradients over 0.3 × 10²¹ V/m² that passed our other checks, our DFT code's and VASP's sizes differed by over a quarter at 3 of 36 sites of Pd and 12 of 55 of Pt.", "At Pd1, Pd2, Pd3 and Sn, a coarser mesh of k-points may change the gradient by up to a quarter, or by 0.04 × 10²¹ V/m² where it is small."]}, "run_times": {"this_property": ["Our DFT code, r²SCAN single point with electric field gradients, 2 runs (5 atoms): 20 s (1,920 k-points) and 33 s (4,224 k-points) on 16 vCPUs (AMD EPYC).", "Our DFT code, r²SCAN single point (5 atoms, 972 k-points): 53 s on 4 vCPUs (AMD EPYC).", "Together these used 18 vCPU-minutes."]}}